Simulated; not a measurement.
{"formula": "AgNiO(AsO4)", "space_group": "P-1", "property": "effective masses", "method": {"name": "r²SCAN+U without spin–orbit coupling or phonons, as the bare bands' conductivity masses, averaged over each edge's carriers at 300 K", "program": "The DFT code and BoltzTraP2 26.3.1"}, "notes": ["A carrier's mass is the harmonic mean over directions.", "The distance to the next band is the least at one k-point, among the states within 0.1 eV of the edge.", "The moments are held in their order, which a real crystal may have lost at 300 K. Another order, even of nearly the same energy, can halve or double a heavy mass.", "These masses can depend strongly on the U, and with the same U two codes differed by a quarter in one of our tests. Real carriers in such a crystal may hop as small polarons, which are left out.", "The remaining notes are on the crystal's structure and ground state.", "r²SCAN+U can choose the wrong magnetic order, or give one to a crystal that really has none."], "caution": "Some of these results are doubtful; see the notes after them.", "structure": {"cell": {"a": 5.02, "b": 6.524, "c": 6.723, "alpha": 109.74, "beta": 99.63, "gamma": 105.07}, "sites": [["Ag", "2i", 0.107, 0.0437, 0.2701], ["Ni", "2i", 0.3383, 0.7519, 0.8725], ["As", "2i", 0.3264, 0.6044, 0.3062], ["O", "2i", 0.0612, 0.3733, 0.3008], ["O", "2i", 0.186, 0.7241, 0.1451], ["O", "2i", 0.2901, 0.0449, 0.9511], ["O", "2i", 0.3946, 0.459, 0.7708], ["O", "2i", 0.4433, 0.7982, 0.5741]], "relaxed_in": "r²SCAN+U (U = 2.4 eV on Ni)", "starting_structure": "a calculated one from the Open Quantum Materials Database"}, "values": {"electron_mass_mₑ": 4.7, "electron_masses_by_direction_mₑ": {"at 13° from the normal to the ac plane": 2.0, "at 26° from [101]": 9.1, "at 6° from [10−1]": 28}, "electron_density_of_states_mass_mₑ": 5.6, "effective_density_of_conduction_states_at_300_K_per_cm3": 3.3e+20, "distance_to_the_next_conduction_band_of_its_spin_eV": 0.0, "hole_mass_mₑ": 4.1, "hole_masses_by_direction_mₑ": {"at 21° from [111]": 3.2, "at 9° from [1−10]": 3.5, "at 12° from [10−1]": 7.7}, "hole_density_of_states_mass_mₑ": 5.7, "effective_density_of_valence_states_at_300_K_per_cm3": 3.4e+20, "distance_to_the_next_valence_band_of_its_spin_eV": 0.12}, "ground_state": {"method": "r²SCAN+U", "program": "dft", "energy_above_hull_meV_per_atom": 120, "magnetic_order": "antiferromagnetic"}, "notes_on_the_results": {"notes": ["The gap of these bands, 0.48 eV, is well under HSE06's, 1.82, but HSE06 can overstate the gaps of such compounds, so either may be the nearer.", "The real crystal may be a metal, without these band edges.", "The magnetic cell is twice as large as the crystal's primitive cell. That folds the bands, so the next band can be the same one, brought from another wavevector.", "The remaining notes are on the crystal's structure and ground state.", "The crystal has moments on Ag, which has no U, and in our tests on such compounds the gap in r²SCAN+U was typically a third of HSE06's."], "on_the_method": {"known_error": "We have no test on magnets or on bands as narrow as its electrons' and holes', whose masses depend strongly on the functional and the U, and whose real carriers often hop as small polarons."}}, "run_times": {"this_property": ["r²SCAN+U single point with band energies, 8 runs (32 atoms, 120 k-points, spin-polarised): from 52 s (bands at 1 k-point) to 2.7 min (bands at 305 k-points) on 16 vCPUs (AMD EPYC), summing to 14 min.", "BoltzTraP2, band interpolation and Boltzmann transport (32 atoms, 18 bands, 589 irreducible k-points): 11 s on 4 vCPUs (AMD EPYC).", "Together these used 3.8 vCPU-hours."]}}